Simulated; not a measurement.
{"formula": "CaSi(PO4)2", "space_group": "P-3", "property": "Bader charges", "method": {"name": "r²SCAN, with Bader's analysis of the density", "program": "our DFT code", "known_error": "In our tests on over 100 crystals, our DFT code's and VASP's mean charges of an element differed by 0.01 e in the median, and by about 0.3 e at most, in perchlorates, where our DFT code's match a calculation with all the electrons."}, "notes": ["Sites are numbered by element in the order of the structure's list, and are given only where an element's atoms differ by 0.05 e or more.", "A Bader charge is not an oxidation state: in a salt it's usually smaller, and in an alloy it also counts how the atoms share the space.", "Our own script averages the atoms' charges, and gives any maximum of the density on a bond between two like atoms of a non-metal or metalloid to those atoms.", "The remaining notes are on the crystal's structure and ground state.", "The gap in r²SCAN is typically 20 to 30% too narrow, by our tests."], "structure": {"cell": {"a": 4.666, "c": 6.802}, "sites": [["Ca", "1a", 0, 0, 0], ["Si", "1b", 0, 0, 0.5], ["P", "2d", "1/3", "2/3", 0.2708], ["O", "2d", "1/3", "2/3", 0.0497], ["O", "6g", 0.0589, 0.3258, 0.3435]], "relaxed_in": "r²SCAN", "starting_structure": "a calculated one from the Alexandria database"}, "values": {"mean_charges_e": {"Ca": 1.71, "Si": 3.38, "P": 3.91, "O": -1.61}, "charges_of_unlike_sites_e": {"O1": -1.57, "O2": -1.63}, "mean_basin_volumes_Å3": {"Ca": 12.6, "Si": 2.4, "P": 2.7, "O": 13.5}}, "ground_state": {"method": "r²SCAN", "program": "our DFT code", "energy_above_hull_meV_per_atom": 54, "magnetic_order": "none"}, "run_times": {"this_property": ["Our DFT code, r²SCAN single point with Bader charges (12 atoms, 384 k-points): 30 s on 4 vCPUs (AMD EPYC)."]}}